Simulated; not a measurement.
{"formula": "Cu3VS4", "space_group": "P-43m", "property": "the paramagnet's gap, local moments and mass enhancement, from its d electrons' repulsion", "method": {"name": "DFT+DMFT, starting from the crystal as relaxed in r²SCAN", "program": "w2dynamics 1.1.5; Quantum ESPRESSO 7.5; TRIQS 4.0.2", "settings": {"double_counting": "fixed", "bands": "pbesol", "kelvin": 600, "anion_u": true}, "run_in": "PBEsol+DMFT at 600 K with a fixed double counting", "by_quantity": ["band gap: PBEsol+DMFT at 600 K with a fixed double counting, paramagnetic"], "in_general": "Dynamical mean-field theory solves open d shells' density–density repulsion by quantum Monte Carlo, without magnetic order, spin–orbit coupling or correlations between atoms. It starts from DFT, with a fixed U lowering anions' p levels. U is from linear response (±0.5 eV), and J 70% of the atom's. Gaps are mostly within 1 eV of measurement (Fe₂O₃'s is nearly doubled), γ within about threefold. Some Mott insulators stay metallic. This calculation starts from PBEsol's bands. In our tests its gaps on r²SCAN's and PBEsol's bands differed by up to about 0.8 eV, either way. On r²SCAN's its γ was lower in 9 of 10 metals, typically by 15%, and so further below measurement in 8. On r²SCAN's bands over a third of the high-spin oxides of Mn, Fe and Co didn't settle, and so got no values. On PBEsol's, the fluoride MnF₂'s gap is 2 to 4 eV too narrow. Quantum ESPRESSO gives the bands and U. TRIQS gives the orbitals and lattice sums, and w2dynamics the Monte Carlo, which TRIQS repeats. Our own scripts run the loop, fit the self-energy, and derive gaps, masses and γ.", "caveats": ["A broad band may give none, though it holds many states. The gap is found from a self-energy that is continued from imaginary frequencies, so gaps that differ by under about 0.4 eV may differ only by noise.", "Hund's coupling, the double counting and the use of a U on anions were chosen here to suit measured gaps, masses and heat capacities, perhaps including this crystal's."]}, "structure": {"cell": {"a": 5.377}, "sites": [["Cu", "3c", 0, 0.5, 0.5], ["V", "1b", 0.5, 0.5, 0.5], ["S", "4e", 0.2634, 0.2634, 0.2634]], "relaxed_in": "r²SCAN", "starting_structure": "a measured one from the Crystallography Open Database"}, "values": {"paramagnet's_state_by_DMFT_(insulator_semimetal_bad_metal_damped_metal_or_Fermi_liquid)": "insulator", "paramagnet's_gap_by_DMFT_in_eV": 0.9, "magnetic_ions'_share_of_the_states_at_the_poorer_edge_of_the_gap_by_DMFT_taken_as_0_if_there_is_no_gap_or_a_wide_band_sets_it_in_%": 0, "mass_enhancement_by_DMFT": null, "electronic_heat_capacity_coefficient_γ_by_DMFT_per_formula_unit_in_mJ/(mol_K²)": null, "paramagnet's_largest_lasting_local_moment_along_one_axis_by_DMFT_in_μB": 0.0, "largest_instantaneous_local_moment_along_one_axis_by_DMFT_in_μB": 1.75}, "notes_on_the_results": {"notes": ["DFT+DMFT of the paramagnet at 600 K, by w2dynamics and TRIQS on Quantum ESPRESSO's PBEsol bands without spin. The p levels are lowered by a fixed U, from linear response in other compounds: 3 eV on S. The d shells have U from linear response and J at 70% of the free atom's: 4.8 and 0.64 eV for V. Those of Cu have too few states just above or just below the Fermi level to count as open, and were left as bands. The double counting is fixed at the bands' own d counts, which holds the shells near those, in place of the density's feedback.", "The paramagnet is an insulator, with a gap of 0.9 eV, where the bands have a gap of 1.0 eV. In their nearest 0.5 eV, the main bodies of states are 8% V d on the filled side and 59% V d on the empty one.", "V's d shell holds 3.82 electrons with its share of the bonds (3.83 in the bands), and that number fluctuates by ±0.99. Electrons in each orbital: e 0.68 × 2; t₂ 0.82 × 3.", "V's moment is 1.75 μB at any instant, as a root mean square along one axis, and 0.04 μB of that lasts rather than being screened. Its d states peak at about −2.1 and +1.2 eV from the middle of the gap. Peaks that lie over 1 eV away are rough, and may merge. A broad band may give none, though it holds many states. The gap is found from a self-energy that is continued from imaginary frequencies, so gaps that differ by under about 0.4 eV may differ only by noise."]}, "run_times": {"this_calculation": ["Quantum ESPRESSO, DFPT@PBEsol linear-response Hubbard U with its ground state (8 atoms, 1 perturbed atom, coarse k- and q-meshes): 3.9 min on 16 vCPUs (Intel Xeon)."]}}